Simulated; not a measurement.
{"formula": "Eu2TaN3", "space_group": "Cmc2_1", "property": "band gap", "method": {"name": "HSE06, without phonons or spin–orbit coupling", "program": "our DFT code", "known_error": "In our tests on three rock-salt chalcogenides of divalent europium, HSE06's gap was 1 to 1.5 eV narrower than the measured one, and we have no test on its other compounds."}, "notes": ["The least direct gap is taken within one spin.", "With divalent europium this gap depends on the code: VASP's is usually about 0.3 eV narrower than our DFT code's.", "HSE06 with spin–orbit coupling isn't set up here for magnets.", "Spin–orbit coupling, which is left out, may change this gap.", "Coordinates of k are in the reciprocal axes of the conventional cell.", "The remaining notes are on the crystal's structure and ground state.", "r²SCAN can make the volume of a compound of divalent Eu 5% too small.", "r²SCAN can choose the wrong magnetic order in a metal."], "caution": "The crystal's structure or ground state is in some doubt; see the notes after the results.", "values": {"band_gap_eV": 1.08, "gap_type": "indirect", "valence_top_at": "Γ", "conduction_bottom_at": "zone-boundary point k = (1, 0, 0)", "least_direct_gap_eV": 1.23, "least_direct_gap_at": "Γ", "band_gap_with_spin_orbit_eV": null}, "structure": {"cell": {"a": 11.581, "b": 6.73, "c": 5.466}, "sites": [["Eu", "8b", 0.1627, 0.1699, 0], ["Ta", "4a", 0, 0.3432, 0.4773], ["N", "4a", 0, 0.3845, 0.1222], ["N", "8b", 0.1398, 0.1931, 0.5368]], "relaxed_in": "r²SCAN", "starting_structure": "a guess, made by putting other elements into another crystal's structure, and relaxing or resizing it with learned potentials"}, "ground_state": {"method": "r²SCAN", "program": "our DFT code", "energy_above_hull_meV_per_atom": 0, "band_gap_eV": 0.0, "band_gap_with_spin_orbit_eV": 0.0, "magnetic_order": "ferromagnetic"}, "notes_on_the_results": {"notes": ["Both edges belong to the majority spin.", "The structure was relaxed as a metal's, since r²SCAN leaves it no gap.", "The remaining notes are on the crystal's structure and ground state.", "r²SCAN puts europium's filled 4f states too high, which often closes a gap, and then makes its magnetic order unreliable. In that functional the crystal's electrons nearly fill whole bands, so the real one may well be a semiconductor.", "Spin–orbit coupling takes the ground state's density of states at the Fermi level from 0.07 to 0.28 per eV per atom."]}, "run_times": {"this_property": ["Our DFT code, HSE06 single point with band energies (12 atoms, 80 k-points, bands at 4 k-points, spin-polarised): 70 s on 16 vCPUs (Intel Xeon)."]}}